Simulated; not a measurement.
{"formula": "ScTi2Se4", "space_group": "C2/m", "property": "altermagnetism and spin splitting", "method": {"name": "r²SCAN", "program": "dft", "known_error": "Its classing of a given order agreed with a second analysis for all 137 antiferromagnets in our tests, so it is as sure as the calculated order and structure."}, "notes": ["The remaining notes are on the crystal's structure and ground state.", "Without a U, r²SCAN can turn an insulating sulfide or selenide with moments into a metal, as r²SCAN did GaV₄S₈ in our tests, though most such metals had no gap in HSE06 either.", "r²SCAN can give a metal moments that are too large, or that the real one lacks, and can choose the wrong order."], "values": {"is_altermagnet": false, "largest_spin_moment_within_a_sphere_μB": 0.99}, "structure": {"cell": {"a": 13.939, "b": 3.698, "c": 6.466, "beta": 115.81}, "sites": [["Sc", "2a", 0, 0, 0], ["Ti", "4i", 0.2561, 0, 0.2948], ["Se", "4i", 0.1184, 0, 0.4578], ["Se", "4i", 0.3617, 0, 0.0204]], "relaxed_in": "r²SCAN", "starting_structure": "a calculated one from the Alexandria database"}, "ground_state": {"method": "r²SCAN", "program": "dft", "energy_above_hull_meV_per_atom": 18, "magnetic_order": "antiferromagnetic"}, "notes_on_the_results": {"notes": ["In the calculated order, spins are parallel out to 3.70 Å, and opposed in all of the Ti–Ti pairs at 4.17 Å. The real crystal's pattern can be another.", "It isn't an altermagnet, since a translation takes one spin's atoms to the other's, which makes the two spins' bands the same at every k-point. None of the orders that were searched is one."]}}